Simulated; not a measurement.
{"formula": "Hf2ON2", "space_group": "P1", "property": "Bader charges", "method": {"name": "r²SCAN, with Bader's analysis of the density", "program": "our DFT code", "known_error": "In our tests on over 100 crystals, our DFT code's and VASP's mean charges of an element differed by 0.01 e in the median, and by about 0.3 e at most, in perchlorates, where our DFT code's match a calculation with all the electrons."}, "notes": ["Sites are numbered by element in the order of the structure's list, and are given only where an element's atoms differ by 0.05 e or more.", "A Bader charge is not an oxidation state: in a salt it's usually smaller, and in an alloy it also counts how the atoms share the space.", "Our own script averages the atoms' charges, and gives any maximum of the density on a bond between two like atoms of a non-metal or metalloid to those atoms.", "The values leave out spin–orbit coupling.", "The remaining notes are on the crystal's structure and ground state.", "The gap in r²SCAN is typically 20 to 30% too narrow, by our tests."], "values": {"mean_charges_e": {"Hf": 2.51, "O": -1.42, "N": -1.8}, "charges_of_unlike_sites_e": {"Hf1": 2.52, "Hf2": 2.49, "Hf3": 2.54, "Hf4": 2.51, "Hf5": 2.49, "Hf6": 2.49, "Hf7": 2.53, "Hf8": 2.53, "Hf9": 2.55, "Hf10": 2.51, "Hf11": 2.51, "Hf12": 2.46, "Hf13": 2.54, "Hf14": 2.5, "Hf15": 2.54, "Hf16": 2.47}, "mean_basin_volumes_Å3": {"Hf": 10.7, "O": 13.1, "N": 14.5}}, "structure": {"cell": {"a": 8.685, "b": 8.699, "c": 8.708, "alpha": 109.26, "beta": 109.55, "gamma": 109.38}, "sites": [["Hf", "1a", 0, 0, 0], ["Hf", "1a", 0.0005, 0.4914, 0.5006], ["Hf", "1a", 0.033, 0.7425, 0.2722], ["Hf", "1a", 0.2121, 0.4555, 0.2378], ["Hf", "1a", 0.2409, 0.28, 0.5173], ["Hf", "1a", 0.2476, 0.7727, 0.0282], ["Hf", "1a", 0.2792, 0.0222, 0.7332], ["Hf", "1a", 0.4701, 0.24, 0.215], ["Hf", "1a", 0.4953, 0.4992, 0.9863], ["Hf", "1a", 0.5015, 0.9807, 0.4815], ["Hf", "1a", 0.5288, 0.7482, 0.7749], ["Hf", "1a", 0.7139, 0.9552, 0.2392], ["Hf", "1a", 0.7484, 0.1984, 0.9531], ["Hf", "1a", 0.7577, 0.71, 0.4509], ["Hf", "1a", 0.7918, 0.5296, 0.7413], ["Hf", "1a", 0.9724, 0.239, 0.7038], ["O", "1a", 0.2279, 0.9829, 0.9405], ["O", "1a", 0.2582, 0.0243, 0.4735], ["O", "1a", 0.458, 0.4986, 0.2178], ["O", "1a", 0.5393, 0.4817, 0.7556], ["O", "1a", 0.5496, 0.2674, 0.0106], ["O", "1a", 0.7172, 0.267, 0.7254], ["O", "1a", 0.757, 0.7613, 0.7171], ["O", "1a", 0.948, 0.4577, 0.2131], ["N", "1a", 0.0064, 0.2331, 0.9562], ["N", "1a", 0.0364, 0.7678, 0.5366], ["N", "1a", 0.041, 0.5215, 0.761], ["N", "1a", 0.2316, 0.2512, 0.7604], ["N", "1a", 0.2412, 0.2148, 0.2609], ["N", "1a", 0.2726, 0.5365, 0.5215], ["N", "1a", 0.2728, 0.7173, 0.2535], ["N", "1a", 0.4487, 0.7128, 0.9706], ["N", "1a", 0.4888, 0.9537, 0.7193], ["N", "1a", 0.5077, 0.0345, 0.2602], ["N", "1a", 0.7235, 0.4512, 0.4568], ["N", "1a", 0.738, 0.9563, 0.5068], ["N", "1a", 0.7666, 0.7216, 0.213], ["N", "1a", 0.7727, 0.004, 0.0336], ["N", "1a", 0.9649, 0.2179, 0.4389], ["N", "1a", 0.9876, 0.7561, 0.0223]], "relaxed_in": "r²SCAN", "starting_structure": "a calculated one from the Materials Project"}, "ground_state": {"method": "r²SCAN", "program": "our DFT code", "energy_above_hull_meV_per_atom": 2, "magnetic_order": "none"}, "run_times": {"this_property": ["Our DFT code, r²SCAN single point with Bader charges (40 atoms, 96 k-points): 1.8 min on 16 vCPUs (AMD EPYC)."]}}